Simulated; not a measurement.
{"formula": "RaLa2ZnS5", "space_group": "I4/mcm", "property": "relaxed structure and formation energy", "method": {"name": "r²SCAN+rVV10", "program": "dft", "known_error": "On compounds with a large volume per atom in our tests, it missed measured formation enthalpies by 0.06 eV per atom and volumes by 1.7% on average."}, "notes": ["A learned potential took the relaxation's first steps, and DFT finished it. No distortion of lower symmetry was looked for, except any that an order of spins or orbitals brings, so the crystal may be unstable against one.", "The values with spin–orbit coupling rest on a further run, with no atom moved. All the others leave it out.", "The hull is built from a list of measured and predicted phases of these elements, in the same method. Most of those were relaxed by a learned potential and then loosely by DFT, which in a few left the potential's cell as it was.", "A label such as S1 counts that element's sites, in the structure's order.", "Our list of phases has no other structure of this formula, so none was compared.", "Nearly all the compounds of Ra from which the hull is built are copies of like elements' compounds, so a missing competing phase is likelier than usual.", "Radium has no stable isotope, so this crystal is radioactive.", "The gap in r²SCAN+rVV10 is typically 20 to 30% too narrow, by our tests."], "values": {"formation_energy_eV_per_atom": -2.191, "energy_above_hull_meV_per_atom": 0, "cohesive_energy_eV_per_atom": 5.21, "band_gap_eV": 1.84, "gap_is_direct": false, "least_direct_gap_eV": 1.86, "density_g_per_cm3": 5.51, "volume_Å3_per_atom": 24.43, "magnetic_order": "none", "formation_energy_with_spin_orbit_eV_per_atom": -2.191, "band_gap_with_spin_orbit_eV": 1.78, "least_direct_gap_with_spin_orbit_eV": 1.86, "dimensions_of_bonding": 3, "is_polar": false, "nearest_neighbours_Å": {"Zn–S": 2.3, "La–S": 2.83, "Ra–S": 3.43}, "neighbours": {"Ra": "10 S (2 at 3.43 and 8 at 3.44 Å)", "La": "8 S (2 at 2.83, 2 at 3.00 and 4 at 3.11 Å) and 1 La at 3.70 Å", "Zn": "4 S at 2.30 Å [ZnS₄ tetrahedron, angles 94 to 118°]", "S1": "4 La at 3.00 Å and 2 Ra at 3.43 Å", "S2": "1 Zn at 2.30 Å, 3 La (1 at 2.83 and 2 at 3.11 Å) and 2 Ra at 3.44 Å"}, "shortest_distances_of_other_pairs_Å": {"La–Zn": 3.89}, "lowest_mixture_of_other_formulas": [{"formula": "RaLa2S4", "space_group": "Pnma", "share_of_atoms": 0.778, "formation_energy_eV_per_atom": -2.489, "structure_is_by_analogy": true}, {"formula": "ZnS", "space_group": "F-43m", "share_of_atoms": 0.222, "formation_energy_eV_per_atom": -0.973, "structure_is_from": "the Materials Project"}], "energy_above_that_mixture_meV_per_atom": -39}, "structure": {"cell": {"a": 8.01, "c": 13.711}, "sites": [["Ra", "4a", 0, 0, 0.25], ["La", "8h", 0.1632, 0.6632, 0], ["Zn", "4b", 0, 0.5, 0.25], ["S", "4c", 0, 0, 0], ["S", "16l", 0.1482, 0.6482, 0.3644]], "relaxed_in": "r²SCAN+rVV10", "before_relaxation": {"source": "a guess, made by putting other elements into another crystal's structure, with its cell estimated from like compounds, by learned potentials and a fit to DFT's volumes", "space_group": "I4/mcm", "cell": {"a": 8.082, "c": 13.788}, "sites": [["Ra", "4a", 0, 0, 0.25], ["La", "8h", 0.1643, 0.6643, 0], ["Zn", "4b", 0, 0.5, 0.25], ["S", "4c", 0, 0, 0], ["S", "16l", 0.146, 0.646, 0.3659]]}}, "notes_on_the_results": {"notes": ["Through its 10 S, Ra shares faces with 8 La, edges with 4 Ra and 4 Zn, and corners with 2 Ra and 8 La. Through its 8 S, La shares faces with 4 Ra and 5 La, edges with 2 Zn, and corners with 4 Ra, 2 La and 2 Zn. Through its 4 S, Zn shares edges with 4 Ra and 4 La, and corners with 4 La.", "The formation energy is relative to bcc Ra, double hcp La, hcp Zn and orthorhombic S₈.", "The relaxed crystal is itself among the listed phases, one built by analogy with a form of BaLa₂ZnS₅.", "No moments survive from a start with parallel spins.", "The band gap is indirect, from Γ to the zone-boundary point k = (0, 0, 1). The least direct gap lies at the zone-boundary point k = (0, 0, 1). Here k is in the reciprocal axes of the conventional cell."]}, "run_times": {"relaxation_and_ground_state": ["The learned potential PET-MAD, first guess at the structure, which DFT may not use (18 atoms): 12 s on 4 vCPUs (AMD EPYC).", "r²SCAN+rVV10 single point, 2 runs (18 atoms): 74 s (16 k-points) and 1.8 min (3×3×3 k-mesh, spin-polarised) on 4 vCPUs (Intel Xeon).", "r²SCAN+rVV10 single point (18 atoms, 5×5×5 k-mesh): 11 s on 16 vCPUs (AMD EPYC).", "r²SCAN+rVV10 relaxation (18 atoms, 3×3×3 k-mesh, 7 steps): 53 s on 16 vCPUs (AMD EPYC).", "r²SCAN+rVV10 single point with band energies (18 atoms, 3×3×3 k-mesh, bands at 37 k-points): 14 s on 16 vCPUs (AMD EPYC).", "r²SCAN+rVV10 single point with band energies (18 atoms, 3×3×3 k-mesh, bands at 14 k-points): 77 s on 4 vCPUs (Intel Xeon).", "r²SCAN+rVV10+SOC single point with band energies (18 atoms, 16 k-points, bands at 7 k-points): 45 s on 16 vCPUs (AMD EPYC).", "Together these used 51 vCPU-minutes."]}}